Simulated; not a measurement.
{"formula": "DyH2Br", "space_group": "R-3m", "property": "orbital make-up of the electronic states", "method": {"name": "r²SCAN+rVV10, with Löwdin's projections of the states", "program": "our DFT code", "known_error": "In our tests on 61 crystals, our DFT code and VASP agreed within 0.05 eV on a centre and 1 point on a share nine times in ten, but another choice of orbitals often changes a share by 10 to 60% of itself, and typically moves a centre by 0.1 eV, or by 0.3 for an early metal's d and 0.7 for a metal's p."}, "notes": ["Our DFT code projects the states on free atoms' orbitals, made orthogonal by Löwdin's method, and our own script averages over energy, so counts and shares are approximate.", "A shell's centre is the mean energy of the middle 80% of its filled states, over all its element's atoms, and its marks are the means around their 10% and 90% points. Its count includes its share of the bonds, so a formally empty shell has one too.", "Energies are from the valence-band top, and states are counted down to −12 eV, or −17 for Dy 5d and Br 4p. A shell may have gaps between its marks, so its centre is a mean and needn't be a level. Weight in a distant band can pull a mark far out, and the centre too.", "The shares of the highest filled and the lowest empty state are means over any states that are degenerate with them. Those within 0.3 eV can differ, since a flatter band nearby can outweigh that state.", "The rest of the states lies in shells that aren't named, such as most elements' outer s, or in no orbital, as between the atoms. Most metals' empty p shells aren't projected on, so their neighbours' counts and shares take in part of that weight.", "The d shell of Dy is wide enough to take in part of the neighbours' states, so its weight in the filled states can be too high.", "These states are calculated without spin–orbit coupling, which would split Br 4p.", "The remaining notes are on the crystal's structure and ground state.", "Dy is calculated as trivalent, with its 4f electrons held in the core, so their moment and levels are left out. Its PAW file is pslibrary's, regenerated with an added f projector that was set by agreement with VASP.", "The gap in r²SCAN+rVV10 is typically 20 to 30% too narrow, by our tests."], "structure": {"cell": {"a": 3.729, "c": 30.749}, "sites": [["Dy", "6c", 0, 0, 0.1149], ["H", "6c", 0, 0, 0.1866], ["H", "6c", 0, 0, 0.4546], ["Br", "6c", 0, 0, 0.2813]], "relaxed_in": "r²SCAN+rVV10", "starting_structure": "a calculated one, made by putting other elements into a structure from the Materials Project or the Crystallography Open Database and relaxing it with the learned potential PET-OMat"}, "values": {"filled_shells": {"Dy 5d": {"electrons_per_atom": 2.0, "centre_eV": -3.9, "lower_mark_eV": null, "upper_mark_eV": -2.6}, "H 1s": {"electrons_per_atom": 1.2, "centre_eV": -4.02, "lower_mark_eV": -6.3, "upper_mark_eV": -2.3}, "Br 4p": {"electrons_per_atom": 5.3, "centre_eV": -3.59, "lower_mark_eV": -5.0, "upper_mark_eV": -2.7}}, "shares_within_0.3_eV_of_the_valence_band_top_percent": {"H 1s": 81, "Dy 5d": 10, "Br 4p": 3, "the rest": 5}, "shares_within_0.3_eV_of_the_conduction_band_bottom_percent": {"Dy 5d": 83, "Br 4p": 11, "H 1s": 1, "the rest": 5}, "shares_of_the_highest_filled_state_percent": {"H 1s": 89, "Dy 5d": 3, "Br 4p": 2, "the rest": 6}, "shares_of_the_lowest_empty_state_percent": {"Dy 5d": 88, "Br 4p": 7, "the rest": 5}}, "ground_state": {"method": "r²SCAN+rVV10", "program": "our DFT code", "energy_above_hull_meV_per_atom": 0, "magnetic_order_without_4f_moments": "none"}, "notes_on_the_results": {"notes": ["Part of Dy 5d lies far down, among the s bands, which pull its lower mark down to −7.9 eV, so that isn't given as a value."]}, "run_times": {"this_property": ["Our DFT code, r²SCAN+rVV10 single point with density of states (8 atoms, 8×8×8 k-mesh, 17×17×17 k-mesh for the density of states): 18 s on 16 vCPUs (Intel Xeon)."]}}